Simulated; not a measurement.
{"formula": "MgHgSe2", "space_group": "P3m1", "property": "band gap", "method": {"name": "HSE06, without phonons or spin–orbit coupling, but for the values that name the coupling", "program": "dft", "known_error": "In our tests on 150 semiconductors to which it gave 1 to 4 eV, HSE06 missed the measured gap by 0.3 eV on average, and was up to about 1 eV too narrow in ionic ones."}, "notes": ["The change that spin–orbit coupling makes to the gap is from HSE06 made self-consistent with it.", "In our tests on 16 gaps under 4 eV, HSE06 with the coupling was 0.2 eV narrower than measured on average, and it can be 1 eV narrower in an ionic crystal."], "structure": {"cell": {"a": 4.279, "c": 6.94}, "sites": [["Mg", "1a", 0, 0, 0], ["Hg", "1b", "1/3", "2/3", 0.4892], ["Se", "1a", 0, 0, 0.6283], ["Se", "1b", "1/3", "2/3", 0.106]], "relaxed_in": "r²SCAN+rVV10", "starting_structure": "a calculated one from the Open Quantum Materials Database"}, "values": {"band_gap_eV": 1.14, "gap_type": "direct", "valence_top_at": "Γ", "conduction_bottom_at": "Γ", "least_direct_gap_eV": 1.14, "band_gap_with_spin_orbit_eV": 1.03, "least_direct_gap_with_spin_orbit_eV": 1.03}, "ground_state": {"method": "r²SCAN+rVV10", "program": "dft", "energy_above_hull_meV_per_atom": 38, "band_gap_eV": 0.67, "band_gap_with_spin_orbit_eV": 0.58, "magnetic_order": "none"}, "run_times": {"this_property": ["HSE06 single point, 2 runs (4 atoms): 5 s (36 k-points) and 11 s (196 k-points) on 16 vCPUs (AMD EPYC).", "HSE06+SOC single point (4 atoms, 36 k-points): 18 s on 16 vCPUs (AMD EPYC).", "Together these used 9.1 vCPU-minutes."]}}